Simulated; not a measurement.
{"formula": "Zr5AgSb3", "space_group": "P6_3/mcm", "property": "optical response and colour of a metal", "method": {"name": "r²SCAN", "program": "dft", "known_error": "In our tests on 21 metals, its reflectance near 633 nm missed the measured one by 4 percentage points in the median, but by 19 to 28 in copper, TiN and AuAl₂, and in an earlier test by 38 in VN."}, "notes": ["The spectrum is that of independent particles, without local fields or spin–orbit coupling. The free electrons' damping isn't calculated, but taken as 0.1 eV. The transitions between bands are smeared by 0.1 eV, and their lifetimes, which would smooth peaks and dips, are left out.", "A reflectance is a flat surface's at normal incidence, and the colour is that of its mirror reflection in daylight. They and ε are means over polarisations. The film is free-standing and has that mean ε, and the sunlight is AM1.5G. The sphere is far smaller than the wavelength, and a value for a range is a mean over photon energy.", "The lowest plasmon is taken as the first energy at which ε₁ rises through zero with an ε₂ under 2, or under 5 if that zero is sharp. The strongest peak of energy loss can lie far higher. Over 8 eV ε₁ often grazes zero, so the plasmon can be many eV wide, and another zero could have counted. Its energy hasn't been tested against measurement."], "values": {"unscreened_plasma_energy_of_free_electrons_eV": 2.72, "least_unscreened_plasma_energy_over_polarisations_eV": 2.08, "polarisation_of_plasmon_and_onset": "along c", "lowest_plasmon_eV": 17.05, "interband_onset_eV": null, "reflectance_percent": {"450 nm": 43, "550 nm": 50, "633 nm": 52, "650 nm": 52}, "permittivity_at_633_nm": {"ε1": 1.8, "ε2": 20}, "interband_ε2": {"0.5 eV": 67, "0.75 eV": 44, "1 eV": 33, "1.25 eV": 26, "1.5 eV": 23, "2 eV": 20, "3 eV": 12, "5 eV": 13}, "colour_CIELAB": {"L*": 76, "a*": 1, "b*": 8, "C*": 8}, "sunlight_absorbed_by_an_opaque_piece_percent": 46, "daylight_through_a_10_nm_film_percent": 28, "width_of_hyperbolic_range_eV": 0.0, "absorption_of_a_small_sphere_in_water_um2_per_um3": {"400 to 700 nm": 16, "700 to 1350 nm": 5.4}, "mean_interband_ε2_from_800_to_2500_nm": 36}, "structure": {"cell": {"a": 8.707, "c": 5.882}, "sites": [["Zr", "4d", "1/3", "2/3", 0], ["Zr", "6g", 0.2789, 0, 0.25], ["Ag", "2b", 0, 0, 0], ["Sb", "6g", 0.6201, 0, 0.25]], "relaxed_in": "r²SCAN", "starting_structure": "a calculated one from the Materials Project"}, "ground_state": {"method": "r²SCAN", "program": "dft", "energy_above_hull_meV_per_atom": 0, "magnetic_order": "none"}, "notes_on_the_results": {"notes": ["The free electrons' plasma energy is 2.72 eV (2.1 across c and 3.7 along c). The plasmon is given for light polarised along c, where the crystal conducts best. That polarisation's ε₁ first rises through zero at 1.93 eV, but with an ε₂ of 15 that is too damped to count as a plasmon. The lowest zero that is sharp, or has little loss, is the plasmon at 17.05 eV.", "Up to 8 eV, the mean ε₂ of the transitions between bands has a local peak of 14 at 5.2 eV. For light polarised along c, the ε₂ of the transitions between bands is already over 1 at 0.3 eV, the lowest energy that is looked at, so no onset is given. A clear window, in which it stays under 1 just above the plasmon, is looked for only where the plasmon lies under 5 eV.", "At 633 nm, depending on the polarisation, it reflects 54% across c and 49% along c, a contrast of 5 points.", "The absorption of a small sphere of it in water has no strong, clear peak between 0.5 and 5 eV, but rises to 36 μm² per μm³ by 5 eV. The sphere's plasmon needs ε₁ near −3.5 and a small ε₂.", "From 0.87 eV to 1.93 eV, ε₁ is negative for one polarisation and positive for another, and that is the widest of several such stretches. But to count as hyperbolic it has to be larger in size than ε₂ in both, and no such range is 0.05 eV wide. Within that stretch it comes nearest at 1.61 eV, where ε is 5.7 + 23i across c and −5.3 + 22i along c."]}, "run_times": {"this_property": ["r²SCAN single point with independent-particle optics (18 atoms, 200 k-points, 160 empty bands): 55 min on 4 vCPUs (AMD EPYC)."]}}